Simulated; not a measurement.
{"formula": "Na3LiMn2O6", "space_group": "C2/m", "property": "band gap", "method": {"name": "HSE06, without phonons or spin–orbit coupling", "program": "dft", "known_error": "In our tests on 44 magnetic insulators of 3d metals, HSE06 missed the measured gap, mostly an edge of absorption, by 0.7 eV on average, and was usually too wide."}, "notes": ["HSE06's band edges were sought on its k-mesh, at points where the ground state's bands lie at or near their edges, and where its own levels pointed to a narrower gap. So a place that symmetry doesn't fix is usually taken from those bands, and is only rough.", "Excitations within a partly filled d shell can absorb light far below this gap.", "Coordinates of k are in the reciprocal axes of the conventional cell.", "The remaining notes are on the crystal's structure and ground state.", "r²SCAN+U can choose the wrong magnetic order, or give one to a crystal that really has none."], "caution": "The crystal's structure or ground state is in some doubt; see the notes after the results.", "structure": {"cell": {"a": 5.157, "b": 8.952, "c": 5.352, "beta": 106.49}, "sites": [["Na", "2a", 0, 0, 0], ["Na", "4h", 0, 0.1561, 0.5], ["Li", "2d", 0, 0.5, 0.5], ["Mn", "4g", 0, 0.3327, 0], ["O", "4i", 0.3227, 0, 0.7838], ["O", "8j", 0.2504, 0.3132, 0.7961]], "relaxed_in": "r²SCAN+U (U = 1.7 eV on Mn)", "starting_structure": "a calculated one from the Open Quantum Materials Database"}, "values": {"band_gap_eV": 3.7, "gap_type": "indirect", "valence_top_at": "Γ", "conduction_bottom_at": "near k = (0.72, 0, −0.31)", "least_direct_gap_eV": 3.79, "least_direct_gap_at": "near k = (0.68, 0, −0.3)", "sizes_of_the_largest_moments_within_atomic_spheres_μB": {"Mn": 2.68}}, "ground_state": {"method": "r²SCAN+U", "program": "dft", "energy_above_hull_meV_per_atom": 47, "band_gap_eV": 2.53, "magnetic_order": "antiferromagnetic"}, "notes_on_the_results": {"notes": ["The remaining notes are on the crystal's structure and ground state.", "The crystal lies 47 meV per atom above another structure of this formula, one from Alexandria in space group C2/m too but with its atoms arranged differently."]}, "run_times": {"this_property": ["HSE06 single point with band energies (12 atoms, 4×4×4 k-mesh, bands at 3 k-points, spin-polarised): 27 s on 16 vCPUs (Intel Xeon)."]}}